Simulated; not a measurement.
{"formula": "NbFe2Ir", "space_group": "P4/mmm", "property": "magnetic ground state among collinear orders", "method": {"name": "r²SCAN", "program": "dft", "known_error": "On metals of V to Ni other than oxides and halides in our tests, it told rightly whether a magnet has a net moment or is an antiferromagnet in 82 of 96, made strong magnets' net moments 14% too large on average, and gave moments to 13 of 22 that have no magnetic order. Its competing phases and elements may have used any of our builds. Put on one zero, their energies agreed within 0.13 meV per atom in nine of ten, but about one magnetic run in fifty ended in another state."}, "notes": ["The moments are spins alone, and a site's is that within a sphere whose radius is about 0.4 of its atom's shortest bond.", "The values with spin–orbit coupling rest on a further run, with no atom moved and the spins started along c. All the others leave it out.", "r²SCAN puts the magnetic metals Cr, Fe and Co too low in energy beside many of their compounds, so one that has been made can seem unstable, most of all where that element is among its competing phases.", "Plain r²SCAN's moments in the antiferromagnetic metals that we tested were about right where the measured ones are large, but 1 to 2 μB too high where those are about 2 μB or less. Plain r²SCAN also gives moments, small or large, to many metals that have no magnetic order."], "caution": "Some of these results are doubtful; see the notes after them.", "values": {"magnetic_order": "antiferromagnetic", "kind_of_order_is_decided_in_this_method": true, "net_moment_μB_per_formula_unit": 0.0, "site_moments_μB": {"Fe": [2.46, -2.46]}, "with_spin_orbit": {"sizes_of_spin_moments_μB": {"Fe": 2.46}}, "without_it_on_the_same_k_points": {"sizes_of_spin_moments_μB": {"Fe": 2.46}}, "list_of_orders": [{"order": "the ground state's order (spins opposed in all of the Fe–Fe pairs at 2.74 Å and none at 3.66 Å)", "energy_meV_per_magnetic_atom": -42}, {"order": "parallel spins on Fe with Nb opposed", "energy_meV_per_magnetic_atom": 0}, {"order": "spins opposed in all of the Fe–Fe pairs at 2.74 Å and all at 3.66 Å", "energy_meV_per_magnetic_atom": 1.7}, {"order": "spins opposed in half of the Fe–Fe pairs at 2.74 Å and none at 3.66 Å", "energy_meV_per_magnetic_atom": 19.8}]}, "structure": {"cell": {"a": 3.871, "c": 3.663}, "sites": [["Nb", "1a", 0, 0, 0], ["Fe", "2e", 0, 0.5, 0.5], ["Ir", "1c", 0.5, 0.5, 0]], "relaxed_in": "r²SCAN", "starting_structure": "a calculated one from the Alexandria database"}, "ground_state": {"method": "r²SCAN", "program": "dft", "energy_above_hull_meV_per_atom": 121}, "notes_on_the_results": {"notes": ["By their coarse meshes of k-points, the list's energies can be several meV off.", "Spins are opposed in all of the Fe–Fe pairs at 2.74 Å and in none at 3.66 Å. The spins form alternating (100) layers, 1.9 Å apart.", "This is the lowest state found from 18 collinear starts. The list's distances and energies, per Fe, are from rougher runs with fewer k-points, on one structure close to the final one. With the two compared states relaxed and with the full k-points, this state lies 29 meV per Fe below the state whose large Fe spins are parallel. The list leaves out further states, from +51 up."]}}